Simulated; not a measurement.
{"formula": "MgZr2Al", "space_group": "P4/mmm", "property": "electric field gradients and quadrupole couplings", "method": {"name": "r²SCAN", "program": "dft", "known_error": "In our tests on 74 crystals, 83 quadrupole couplings of various elements lay typically 10% from the measured ones, and within 25% four times in five, though small ones can be far off."}, "notes": ["The gradients are for atoms at rest. Vzz is the tensor's principal value of largest size. A coupling is the size of eQVzz/h, for the isotope's tabulated quadrupole moment Q (Stone, IAEA, INDC(NDS)-0833, 2021)."], "caution": "Some of these results are doubtful; see the notes after them.", "values": {"sites": {"Mg": {"Vzz_1e21_V_per_m2": -0.94, "asymmetry": 0.0, "isotope": "25Mg", "quadrupole_coupling_size_MHz": 4.51, "highest_NQR_line_MHz": 1.35}, "Zr": {"Vzz_1e21_V_per_m2": 3.43, "asymmetry": 0.9, "isotope": "91Zr", "quadrupole_coupling_size_MHz": 14.6, "highest_NQR_line_MHz": 3.93}, "Al": {"Vzz_1e21_V_per_m2": -1.39, "asymmetry": 0.0, "Vzz_axis": "along c", "isotope": "27Al", "quadrupole_coupling_size_MHz": 4.92, "highest_NQR_line_MHz": 1.47}}}, "structure": {"cell": {"a": 4.4, "c": 4.226}, "sites": [["Mg", "1a", 0, 0, 0], ["Zr", "2e", 0, 0.5, 0.5], ["Al", "1c", 0.5, 0.5, 0]], "relaxed_in": "r²SCAN", "starting_structure": "a calculated one from the Alexandria database"}, "ground_state": {"method": "r²SCAN", "program": "dft", "energy_above_hull_meV_per_atom": 95, "magnetic_order": "none"}, "notes_on_the_results": {"notes": ["By Löwdin's projections, Al's p orbital along the axis of Vzz holds 0.91 electrons, and the two across it 0.95 each on average. These counts move charge from anions to cations, so they compare only between sites with like neighbours, and to about 0.03 electron. In our tests an imbalance of under 0.2 electron followed the gradient poorly.", "At Mg and Zr, a coarser mesh of k-points may change the gradient by up to a quarter, or by 0.04 × 10²¹ V/m² where it is small.", "Where the asymmetry is near 1, Vzz's sign and axis say little."]}, "run_times": {"this_property": ["r²SCAN single point with electric field gradients (4 atoms, 12,274 k-points): 9 s on 16 vCPUs (Intel Xeon).", "r²SCAN single point with electric field gradients (4 atoms, 4,732 k-points): 25 s on 4 vCPUs (Intel Xeon).", "r²SCAN single point (4 atoms, 2,592 k-points): 21 s on 4 vCPUs (Intel Xeon).", "Together these used 5.5 vCPU-minutes."]}}